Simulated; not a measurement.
{"formula": "CaLa2Cu2O6", "space_group": "I4/mmm", "property": "electronic permittivity and Born charges", "method": {"name": "HSE06 perturbation theory, with the ions held, on the structure from r²SCAN, in its magnetic order and averaged over that order's domains", "program": "dft", "known_error": "In our tests of HSE06 on 15 magnetic insulators, beside four in which it gave no value or didn't finish, the electronic permittivity was typically 6% from the measured one, and no crystal's mean error was much over 10%, except in two compounds of Eu, whose values were 20 and 51% too high."}, "notes": ["The indices and the reflectance, at normal incidence, hold well below the gap and above the vibrations, and the polarisability is by Clausius and Mossotti's relation. A single permittivity is a mean over directions, and the single index and the reflectance follow from the mean electronic permittivity. The principal indices are listed lowest first, and the birefringence is their spread.", "Tensors have x along a and y in the plane of a and b, and a Born tensor is that of the atom at its site's listed position, with a row for each direction of the field. An element's sites are numbered in the structure's order.", "The structure's stability wasn't tested in HSE06.", "The remaining notes are on the crystal's structure and ground state.", "r²SCAN can choose the wrong magnetic order, or give one to a crystal that really has none."], "caution": "Some of these results are doubtful; see the notes after them.", "structure": {"cell": {"a": 3.81, "c": 19.348}, "sites": [["Ca", "2a", 0, 0, 0], ["La", "4e", 0, 0, 0.1748], ["Cu", "4e", 0, 0, 0.4195], ["O", "4e", 0, 0, 0.2952], ["O", "8g", 0, 0.5, 0.0819]], "relaxed_in": "r²SCAN", "starting_structure": "a calculated one from the Open Quantum Materials Database"}, "values": {"electronic_permittivity": 4.83, "refractive_index": 2.2, "principal_refractive_indices": [2.111, 2.241, 2.241], "birefringence": 0.13, "reflectance_below_the_gap": 0.14, "electronic_polarisability_Å3_per_formula_unit": 18.8, "electronic_permittivity_tensor": [[5.02, 0, 0], [0, 5.02, 0], [0, 0, 4.46]], "born_charges_e": [{"site": "Ca", "mean": 2.61, "tensor": [[2.33, 0, 0], [0, 2.33, 0], [0, 0, 3.19]]}, {"site": "La", "mean": 3.97, "tensor": [[3.76, 0, 0], [0, 3.76, 0], [0, 0, 4.38]]}, {"site": "Cu", "mean": 1.9, "tensor": [[2.31, 0, 0], [0, 2.31, 0], [0, 0, 1.08]]}, {"site": "O1", "mean": -2.62, "tensor": [[-2.41, 0, 0], [0, -2.41, 0], [0, 0, -3.04]]}, {"site": "O2", "mean": -2.28, "tensor": [[-2.78, 0, 0], [0, -2.04, 0], [0, 0, -2.01]]}]}, "ground_state": {"method": "r²SCAN", "program": "dft", "energy_above_hull_meV_per_atom": 9, "magnetic_order": "antiferromagnetic"}, "notes_on_the_results": {"notes": ["Where the gap without exact exchange is narrow or closed, as it is here, HSE06's electronic permittivity can be far off.", "The remaining notes are on the crystal's structure and ground state.", "Without a U, the gap in r²SCAN of a compound with moments on an open d shell can be several times too narrow."]}, "run_times": {"this_property": ["HSE06 single point (22 atoms, 32 k-points, spin-polarised): 40 s on 16 vCPUs (AMD EPYC).", "HSE06 DFPT permittivity and Born charges with their ground state (22 atoms, 32 k-points, spin-polarised): 20 min on 32 vCPUs (AMD EPYC).", "Together these used 11 vCPU-hours."]}}